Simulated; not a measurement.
{"formula": "Cs2AgNp3S8", "space_group": "P1", "property": "relaxed structure and formation energy", "method": {"name": "r²SCAN+rVV10", "program": "dft", "known_error": "On compounds of Pa to Cm in our tests, with or without rVV10, it missed over 50 measured formation enthalpies by 0.07 to 0.08 eV per atom and 147 volumes by 2.2% on average."}, "notes": ["A learned potential took the relaxation's first steps, and DFT finished it. No distortion of lower symmetry was looked for, except any that an order of spins or orbitals brings, so the crystal may be unstable against one.", "The hull is built from a list of measured and predicted phases of these elements, in the same method. Most of those were relaxed by a learned potential and then loosely by DFT, which in a few left the potential's cell as it was.", "In our tests the cohesive energies of 22 transition metals missed by 0.4 eV per atom on average, and a compound carries its elements' errors in proportion.", "In our tests the cohesive energies of Th to Cm missed by up to 1 eV per atom.", "A label such as Cs1 counts that element's sites, in the structure's order.", "The formation energy is relative to bcc Cs, fcc Ag, α-Np and orthorhombic S₈.", "Our list of phases has no other structure of this formula, so none was compared.", "A partly filled 5f shell has several states in r²SCAN, and a calculation can end in one that is up to 0.1 eV per atom above the lowest, with another gap and another ranking of the magnetic orders. An order of the 5f electrons can distort a crystal far more here than it really does: in our tests it strained a cubic one by 3.5%.", "The moments on neptunium are the spins alone, without the orbital moment, which opposes the spin and is usually as large or larger. The real moments on neptunium, and their order, may be quite different, or they may vanish.", "Neptunium has no stable isotope, so this crystal is radioactive.", "r²SCAN+rVV10 can choose the wrong magnetic order, or give one to a crystal that really has none."], "caution": "Some of these results are doubtful; see the notes after them.", "structure": {"cell": {"a": 7.867, "b": 7.933, "c": 8.473, "alpha": 102.9, "beta": 91.32, "gamma": 118.75}, "sites": [["Cs", "1a", 0, 0, 0], ["Cs", "1a", 0.3343, 0.6759, 0.0115], ["Ag", "1a", 0.4736, 0.9148, 0.5204], ["Np", "1a", 0.4178, 0.3434, 0.5028], ["Np", "1a", 0.9125, 0.838, 0.4931], ["Np", "1a", 0.9142, 0.3439, 0.5006], ["S", "1a", 0.0998, 0.7174, 0.6675], ["S", "1a", 0.112, 0.2303, 0.6781], ["S", "1a", 0.1957, 0.4246, 0.3264], ["S", "1a", 0.2235, 0.9575, 0.3341], ["S", "1a", 0.612, 0.7319, 0.6661], ["S", "1a", 0.649, 0.2831, 0.6928], ["S", "1a", 0.7143, 0.4491, 0.32], ["S", "1a", 0.7391, 0.9713, 0.3183]], "relaxed_in": "r²SCAN+rVV10", "before_relaxation": {"source": "a calculated one from the Alexandria database", "space_group": "R3m", "cell": {"a": 7.966, "c": 25.652}, "sites": [["Cs", "3a", 0, 0, 0], ["Cs", "3a", 0, 0, 0.3536], ["Ag", "3a", 0, 0, 0.5187], ["Np", "9b", 0.166, 0.834, 0.833], ["S", "3a", 0, 0, 0.2209], ["S", "3a", 0, 0, 0.7776], ["S", "9b", 0.1543, 0.8457, 0.1108], ["S", "9b", 0.178, 0.822, 0.5566]]}}, "values": {"formation_energy_eV_per_atom": -1.502, "energy_above_hull_meV_per_atom": 100, "cohesive_energy_eV_per_atom": 4.65, "band_gap_eV": 0.42, "gap_is_direct": false, "least_direct_gap_eV": 0.51, "density_g_per_cm3": 4.99, "volume_Å3_per_atom": 31.9, "magnetic_order": "ferromagnetic", "kind_of_order_is_decided_in_this_method": false, "net_moment_μB_per_formula_unit": 8.0, "dimensions_of_bonding": 3, "is_polar": true, "nearest_neighbours_Å": {"Ag–S": 2.59, "Np–S": 2.59, "Cs–S": 3.41}, "neighbours": {"Cs1": "6 S at 3.41 to 3.54 Å [distorted CsS₆ trigonal prism]", "Cs2": "6 S at 3.48 to 3.67 Å [distorted CsS₆ trigonal prism]", "Ag": "6 S (4 at 2.59 to 2.69 and 2 at 3.04 to 3.38 Å) [AgS₆ octahedron, uneven bonds, angles 68 to 106°]", "Np1 and Np2": "6 S at 2.66 to 2.76 Å [NpS₆ octahedron, angles 83 to 98°]", "Np3": "6 S at 2.59 to 2.71 Å [NpS₆ octahedron, angles 85 to 95°]", "S1 and S3": "2 Np at 2.59 to 2.67 Å (97 to 98° apart), 1 Ag at 3.04 to 3.38 Å and 2 Cs at 3.47 to 3.57 Å", "S2": "3 Np (1 at 2.71, 1 at 2.74 and 1 at 2.76 Å) and 2 Cs at 3.51 and 3.59 Å", "S4, S5 and S8": "2 Np at 2.64 to 2.69 Å, 1 Ag at 2.66 to 2.69 Å and 2 Cs at 3.41 to 3.67 Å", "S6": "1 Ag at 2.59 Å and 2 Np at 2.60 and 2.68 Å", "S7": "3 Np (1 at 2.69, 1 at 2.71 and 1 at 2.72 Å)"}, "shortest_distances_of_other_pairs_Å": {"Ag–Np": 3.54, "Np–Np": 3.9}, "lowest_mixture_of_other_formulas": [{"formula": "CsAgNpS3", "space_group": "Cmcm", "share_of_atoms": 0.429, "formation_energy_eV_per_atom": -1.466, "structure_is_from": "the Materials Project"}, {"formula": "Np3S5", "space_group": "Pnma", "share_of_atoms": 0.327, "formation_energy_eV_per_atom": -2.07, "structure_is_from": "the Materials Project"}, {"formula": "Cs2S3", "space_group": "Cmc2_1", "share_of_atoms": 0.153, "formation_energy_eV_per_atom": -1.021, "structure_is_from": "the Materials Project"}, {"formula": "CsNp2S6", "space_group": "Immm", "share_of_atoms": 0.092, "formation_energy_eV_per_atom": -1.539, "structure_is_by_analogy": true}], "energy_above_that_mixture_meV_per_atom": 100}, "notes_on_the_results": {"notes": ["The crystal's relaxation began in space group R3m with 14 atoms in the primitive cell, and didn't keep that symmetry.", "Through its 6 S, Ag shares edges with 6 Np. Through its 6 S, each Np shares edges with 2 Ag and 4 Np. That count leaves out Cs.", "The magnetic order is undecided, since an order that lay near or below parallel spins in rougher runs has no final run on this structure.", "The band gap is indirect, from the zone-boundary point k = (0.5, −0.5, 0.5) to a point near k = (0.38, 0.23, −0.28). Both edges of the gap belong to the majority spin. The least direct gap within one spin lies at the zone-boundary point k = (0.5, −0.5, 0.5). r²SCAN puts the filled 5f levels of neptunium too high and the empty ones too low, so the real gap may be much wider than r²SCAN's. Here k is in the reciprocal axes of the conventional cell.", "Its bands and formation energy have no values with spin–orbit coupling, since the further runs for that didn't find the crystal's gap again, even without the coupling. In r²SCAN+rVV10 their gaps are 0.41 eV with it and none without it, on their own k-mesh."]}, "run_times": {"relaxation_and_ground_state": ["The learned potential PET-OMat, first guess at the structure, which DFT may not use (14 atoms): 13 s on 4 vCPUs (Intel Xeon).", "r²SCAN+rVV10 single point, 2 runs (14 atoms): 1.7 min (108 k-points, light settings) and 5.1 min (25 k-points, spin-polarised) on 4 vCPUs (Intel Xeon).", "r²SCAN+rVV10 single point, 24 runs (spin-polarised): from 49 s (14 atoms, 98 k-points, light settings) to 43 min (28 atoms, 54 k-points, light settings) on 16 vCPUs (Intel Xeon), summing to 5.6 h.", "r²SCAN+rVV10 single point, 2 runs (28 atoms, 48 k-points, spin-polarised): 14 to 40 min each on 32 vCPUs (Intel Xeon).", "r²SCAN+rVV10 relaxation, 4 runs (spin-polarised): from 10 min (14 atoms, 108 k-points, 8 steps) to 26 min (14 atoms, 240 k-points, 7 steps) on 16 vCPUs (Intel Xeon), summing to 61 min.", "r²SCAN+rVV10 relaxation, 6 runs (spin-polarised): from 19 min (28 atoms, 24 k-points, 2 steps) to 3.7 h (28 atoms, 50 k-points, 20 steps) on 32 vCPUs (Intel Xeon), summing to 9.7 h.", "r²SCAN+rVV10 relaxation, with its SCF unconverged, 6 runs (spin-polarised): from 8.3 min (14 atoms, 108 k-points) to 21 min (28 atoms, 50 k-points) on 16 vCPUs (Intel Xeon), summing to 74 min.", "r²SCAN+rVV10 single point, with its SCF unconverged, 2 runs (28 atoms, 48 k-points, spin-polarised): 19 to 32 min each on 16 vCPUs (Intel Xeon).", "r²SCAN+rVV10 single point with band energies, 4 runs (14 atoms, spin-polarised): from 10 min (36 k-points, bands at 16 k-points) to 33 min (100 k-points, bands at 193 k-points) on 16 vCPUs (Intel Xeon), summing to 90 min.", "r²SCAN+rVV10+SOC single point with band energies, 2 runs (14 atoms, 36 k-points): 69 min (bands at 16 k-points) and 2.3 h (with a search for the band edges over many further k-points) on 16 vCPUs (Intel Xeon).", "Together these used 559 vCPU-hours."]}}